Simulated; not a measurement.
{"formula": "Sc2ZrSnB", "space_group": "P4/mmm", "property": "plasma frequency and Fermi velocity", "method": {"name": "r²SCAN", "program": "The DFT code and BoltzTraP2 26.3.1", "known_error": "In our tests on 28 metals, its plasma frequencies missed the measured ones by 13% in the median and were mostly too high, most of all in the magnets Fe and FeSn, at 1.7 and 2.6 times the measured."}, "notes": ["BoltzTraP2 interpolated the bands from 196 irreducible k-points. The sums over the Fermi surface are at 300 K, without spin–orbit coupling. The plasma frequency is Drude's, unscreened. All electrons are taken to have one mean free path λ, which isn't calculated. Correlations that make electrons heavier are left out."], "values": {"plasma_frequency_eV": 3.03, "rms_fermi_velocity_1e5_m_per_s": 4.11, "resistivity_times_mean_free_path_1e-16_ohm_m2": 22.2, "lowest_plasma_frequency_eV": 2.89, "highest_plasma_frequency_eV": 3.3, "resistivity_times_mean_free_path_along_best_axis_1e-16_ohm_m2": 18.5, "resistivity_times_mean_free_path_along_worst_axis_1e-16_ohm_m2": 24.6}, "structure": {"cell": {"a": 4.621, "c": 4.665}, "sites": [["Sc", "2e", 0, 0.5, 0.5], ["Zr", "1a", 0, 0, 0], ["Sn", "1c", 0.5, 0.5, 0], ["B", "1b", 0, 0, 0.5]], "relaxed_in": "r²SCAN", "starting_structure": "a calculated one from the Alexandria database"}, "ground_state": {"method": "r²SCAN", "program": "dft", "energy_above_hull_meV_per_atom": 76, "magnetic_order": "none"}, "notes_on_the_results": {"notes": ["The plasma frequency is 2.89 eV in the ab plane and 3.30 along c, with a root mean square of 3.03. On their own k-mesh, these sums have 0.42 states per eV and atom at the Fermi level.", "The resistivity times λ is 24.6 × 10⁻¹⁶ Ω m² in the ab plane and 18.5 along c, with a harmonic mean of 22.2."]}, "run_times": {"this_property": ["r²SCAN single point with band energies, 3 runs (5 atoms, 432 k-points): from 8 s (bands at 80 k-points) to 27 s (bands at 196 k-points) on 4 vCPUs, summing to 48 s.", "BoltzTraP2, band interpolation and Boltzmann transport, 2 runs (5 atoms, 2 bands): 2 s (196 irreducible k-points) and 3 s (80 irreducible k-points) on 4 vCPUs (AMD EPYC).", "Together these used 3.5 vCPU-minutes."]}}